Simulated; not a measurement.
{"material": "amorphous SiO₂/largely crystalline HfO₂ with an oxide layer of 50% Ti and 50% U", "family": "dipole layers between amorphous silica and largely crystalline hafnia", "design": {"dopant": "U", "codopant": "Ti", "share": 50}, "added_cations_1e14_per_cm2": {"Ti": 3.63, "U": 3.63}, "method": "Learned potentials made this structure. NEP89 quenched the two films, and PET-MAD relaxed them, and then, with every mass set to 25 u, melted the middle of the stack at 5000 K, held it at 3200 K for 4.5 ps, cooled it to 1400 K in 9 ps and then to 100 K, and relaxed it. r²SCAN at 500 eV (PAW, Γ point, dipole correction) then relaxed it for up to 12 steps, towards 0.12 eV/Å. Atoms tagged 0 stayed where the potentials put them, and those tagged 2 moved as one body. The undoped stacks' and crystalline oxides' values were calculated beforehand in the DFT code, with the same PAW files. A threshold shift is the vacuum step of a blank, which is the same stack with a layer of HfO₂, less this stack's.", "check_against_measurements": "This method missed its check: for six elements, differences between mean shifts were 0.32 V off, where 0.25 was allowed and predicting no change gives 0.44. That supports a large change's direction, and not its size. The other quantities are unchecked. Measured with Ti alone, in other stacks: about +0.25 V for 1 nm of its oxide (Maeng et al., Applied Physics Letters 96, 082905, 2010). No measured shift was compared for U.", "limits": "There is no silicon channel, gate metal or fixed charge, and the layer was put at the interface by hand. The potentials have no explicit long-range electrostatics. PET-MAD's energies favour large dipoles more than r²SCAN's do, so it probably exaggerates differences between layers. The slab's free faces can set its gap. The melt's height is fixed by an assumed volume for each oxide, which the added thickness mostly repeats.", "note": "This is one small glass. Its step scatters from glass to glass by 0.6 to 1.2 V, depending on the layer, so only the mean of many is a prediction. A state's shares are as the DFT code divides it among the atoms, and another division would give other shares.", "zero_of_the_shifts": "The blank only adds HfO₂ to HfO₂, which should shift nothing, yet its vacuum step lies 0.26 ± 0.05 V from that of the stack with no layer, for an unknown cause. So the zero of these shifts is unsure by about that much, and those from the blank were mostly more negative than the measured ones. This layer's mean shift is negative from the blank and positive from the stack with no layer, so the calculation doesn't show which way it moves a threshold.", "threshold_shift_of_all_cells_V": {"mean": -0.193, "standard_error": 0.068, "cells": 116, "mean_from_the_stack_with_no_layer": 0.072}, "r2SCAN": {"vacuum_step_hafnia_less_silica_eV": -0.359, "slab_gap_eV": 0.541, "highest_filled_state_shares": {"O": 0.95, "Si": 0.0, "Hf": 0.05, "Ti": 0.0, "U": 0.0}, "lowest_empty_state_shares": {"O": 0.09, "Si": 0.0, "Hf": 0.0, "Ti": 0.0, "U": 0.91}, "threshold_shift_V": -1.499, "largest_force_left_eV_per_angstrom": 0.255, "dopants": {"Ti": {"effective_coordination_number": 3.8, "oxygen_bond_angstrom": 1.821, "share_of_its_oxygens_on_Si": 0.27, "share_of_its_oxygens_on_Hf": 0.33}, "U": {"effective_coordination_number": 4.74, "oxygen_bond_angstrom": 2.022, "share_of_its_oxygens_on_Si": 0.33, "share_of_its_oxygens_on_Hf": 0.17}}, "Si_O_Si_bridges": 43, "oxygens_on_one_Si": 10, "O_O_bonds": 0}, "structure_from_the_learned_potentials": {"cell_angstrom": [10.5, 10.5, 30.0], "elements": "O O Si O Si O O O O O Si Si O O O O O O O Si O O Si O O O O O Si O O O O Si O Si O Si O O Si O O O Si O O O Si O Si Si Si Si Si O O O O O O O O O Si Si Si Si O Si O Si Hf O O O Hf Hf O O O O O O Hf Hf O O O O O O O O O O O O O O O Hf Hf O O Hf Hf O O Hf Hf O O O Hf O O Hf Hf Hf O Hf O O O O O Hf O O Hf Hf O Hf O O O O Hf Hf O O Hf Hf O O O O O O O Ti O O O O Ti U Ti O U O O O O O O U O O U Ti", "tags": "0001001101111000001110110011010100000101011001001011111111001111100000001122122121212221211112212222221121111222212211221121211222112111121211121111111111111111111111111111", "positions_angstrom": [[3.497, 2.172, 6.287], [4.709, 10.22, 8.614], [0.591, 2.062, 8.649], [7.4, 2.552, 9.225], [2.102, 1.363, 6.297], [1.678, 7.81, 5.189], [0.835, 1.908, 10.242], [3.369, 3.557, 11.961], [9.574, 1.588, 8.305], [8.454, 0.518, 10.554], [6.902, 3.978, 9.736], [8.58, 5.737, 11.554], [5.643, 3.971, 10.75], [1.025, 2.388, 5.632], [9.637, 4.157, 6.38], [4.038, 8.484, 5.841], [7.383, 0.137, 8.256], [5.687, 0.768, 6.447], [5.15, 7.744, 10.542], [2.562, 2.966, 13.252], [9.157, 5.272, 12.972], [10.448, 8.305, 8.922], [4.656, 1.014, 9.611], [9.647, 6.564, 10.63], [1.365, 6.654, 7.57], [8.922, 6.267, 8.001], [7.749, 7.984, 9.563], [2.394, 7.827, 9.833], [2.509, 8.99, 5.947], [6.841, 9.265, 11.691], [2.26, 10.498, 5.422], [1.946, 1.524, 12.671], [4.19, 7.248, 8.218], [8.236, 1.189, 9.124], [9.948, 6.637, 5.654], [6.011, 10.142, 7.588], [7.526, 5.428, 5.96], [3.864, 7.112, 9.765], [5.747, 3.474, 6.362], [0.964, 7.968, 20.899], [4.978, 2.168, 6.902], [7.269, 6.686, 11.772], [8.151, 4.508, 10.605], [4.911, 2.234, 8.545], [9.001, 5.64, 6.509], [5.432, 0.316, 14.969], [5.216, 6.1, 6.322], [1.629, 1.094, 7.846], [8.54, 0.18, 13.878], [0.963, 3.523, 8.009], [4.366, 4.701, 11.42], [9.202, 7.29, 9.234], [6.167, 9.374, 15.109], [1.847, 1.002, 11.123], [6.74, 7.902, 10.852], [3.655, 5.592, 10.258], [4.726, 5.724, 12.62], [0.606, 10.127, 18.111], [6.573, 4.87, 8.415], [2.074, 9.091, 7.5], [5.802, 0.97, 10.762], [3.261, 1.023, 10.374], [7.562, 0.993, 12.848], [2.989, 8.353, 12.939], [7.112, 0.328, 11.463], [6.244, 4.941, 6.808], [4.938, 7.596, 6.85], [1.471, 7.997, 8.495], [6.199, 8.6, 7.122], [1.042, 6.544, 5.971], [1.518, 5.007, 5.687], [0.704, 3.779, 6.407], [9.706, 9.104, 20.549], [4.455, 2.682, 20.994], [6.294, 6.557, 22.996], [9.794, 4.034, 22.806], [4.783, 6.593, 19.527], [8.044, 5.442, 23.288], [8.04, 9.321, 24.741], [8.077, 10.479, 21.139], [6.294, 4.032, 22.804], [8.054, 5.067, 21.191], [2.794, 6.556, 22.997], [9.347, 8.659, 16.356], [4.543, 5.442, 23.288], [1.042, 0.194, 23.273], [8.047, 6.882, 24.808], [8.022, 6.661, 17.485], [9.793, 1.313, 22.988], [7.644, 1.842, 17.146], [2.879, 10.342, 19.321], [9.831, 5.089, 19.281], [4.47, 5.223, 21.067], [4.541, 9.322, 24.745], [4.544, 6.881, 24.811], [1.156, 5.228, 21.151], [6.291, 9.285, 22.792], [4.542, 4.068, 24.757], [9.794, 6.559, 22.986], [4.541, 1.626, 24.802], [9.794, 9.288, 22.79], [6.294, 8.031, 24.378], [8.114, 6.291, 19.491], [2.595, 5.005, 18.937], [2.794, 9.282, 22.791], [7.797, 1.233, 19.177], [1.167, 1.14, 19.426], [4.57, 10.462, 21.21], [9.98, 7.741, 18.892], [1.042, 5.442, 23.286], [9.794, 8.03, 24.373], [1.044, 4.068, 24.758], [1.043, 1.625, 24.804], [1.03, 2.678, 20.938], [2.794, 8.031, 24.378], [2.793, 1.309, 22.986], [9.841, 9.959, 13.21], [6.227, 3.764, 20.674], [9.794, 2.775, 24.386], [6.293, 2.774, 24.384], [9.797, 1.985, 19.171], [1.044, 6.471, 19.512], [8.042, 4.068, 24.76], [6.46, 7.763, 19.14], [2.792, 4.032, 22.802], [4.712, 7.993, 20.971], [0.885, 10.478, 21.061], [4.542, 0.193, 23.272], [1.039, 6.881, 24.808], [6.293, 1.309, 22.99], [4.455, 1.207, 19.532], [2.737, 3.797, 20.659], [8.043, 1.626, 24.806], [2.849, 8.968, 20.728], [6.1, 10.492, 19.208], [1.486, 4.526, 16.135], [8.2, 7.819, 20.912], [1.042, 9.32, 24.744], [9.737, 3.614, 20.677], [8.043, 0.196, 23.272], [1.347, 9.969, 11.407], [4.449, 6.503, 17.436], [6.421, 9.154, 20.668], [2.793, 2.775, 24.382], [2.731, 2.383, 19.121], [4.525, 3.874, 16.722], [1.335, 6.948, 17.27], [0.649, 6.947, 13.786], [1.311, 9.2, 15.228], [9.129, 1.302, 14.865], [6.39, 9.009, 16.648], [7.873, 8.432, 17.518], [6.664, 2.986, 14.931], [5.407, 8.161, 14.353], [7.643, 9.501, 14.459], [7.945, 2.613, 20.742], [8.256, 2.632, 15.71], [1.255, 9.275, 13.35], [0.383, 8.627, 17.208], [6.073, 2.47, 19.076], [0.073, 5.33, 14.556], [1.301, 3.952, 13.536], [9.431, 4.139, 15.571], [6.358, 5.21, 19.278], [3.494, 2.631, 14.496], [3.178, 6.276, 14.886], [4.197, 1.128, 17.302], [2.984, 5.471, 16.851], [2.886, 7.442, 19.393], [8.496, 9.747, 18.822], [5.075, 2.13, 15.984], [4.151, 7.092, 13.671]]}, "structure_after_r2SCAN": {"cell_angstrom": [10.5, 10.5, 30.0], "elements": "O O Si O Si O O O O O Si Si O O O O O O O Si O O Si O O O O O Si O O O O Si O Si O Si O O Si O O O Si O O O Si O Si Si Si Si Si O O O O O O O O O Si Si Si Si O Si O Si Hf O O O Hf Hf O O O O O O Hf Hf O O O O O O O O O O O O O O O Hf Hf O O Hf Hf O O Hf Hf O O O Hf O O Hf Hf Hf O Hf O O O O O Hf O O Hf Hf O Hf O O O O Hf Hf O O Hf Hf O O O O O O O Ti O O O O Ti U Ti O U O O O O O O U O O U Ti", "tags": "0001001101111000001110110011010100000101011001001011111111001111100000001122122121212221211112212222221121111222212211221121211222112111121211121111111111111111111111111111", "positions_angstrom": [[3.497, 2.172, 6.287], [4.709, 10.22, 8.614], [0.591, 2.062, 8.649], [7.385, 2.552, 9.256], [2.102, 1.363, 6.297], [1.678, 7.81, 5.189], [0.841, 1.932, 10.245], [3.437, 3.688, 12.107], [9.574, 1.588, 8.305], [8.451, 0.536, 10.565], [6.893, 3.992, 9.756], [8.59, 5.75, 11.513], [5.667, 4.081, 10.818], [1.025, 2.388, 5.632], [9.637, 4.157, 6.38], [4.038, 8.484, 5.841], [7.383, 0.137, 8.256], [5.687, 0.768, 6.447], [5.172, 7.826, 10.516], [2.554, 3.062, 13.32], [9.193, 5.3, 12.936], [10.448, 8.305, 8.922], [4.651, 1.011, 9.618], [9.66, 6.571, 10.61], [1.365, 6.654, 7.57], [8.922, 6.267, 8.001], [7.768, 8.016, 9.559], [2.403, 7.863, 9.828], [2.509, 8.99, 5.947], [6.894, 9.274, 11.734], [2.26, 10.498, 5.422], [1.97, 1.629, 12.689], [4.19, 7.248, 8.218], [8.236, 1.189, 9.124], [9.948, 6.637, 5.654], [6.011, 10.142, 7.588], [7.526, 5.428, 5.96], [3.879, 7.164, 9.775], [5.747, 3.474, 6.362], [0.66, 8.318, 21.313], [4.978, 2.168, 6.902], [7.277, 6.689, 11.74], [8.18, 4.503, 10.59], [4.911, 2.234, 8.545], [9.001, 5.64, 6.509], [5.324, 0.567, 15.261], [5.216, 6.1, 6.322], [1.629, 1.094, 7.846], [8.424, 0.372, 14.023], [0.963, 3.523, 8.009], [4.412, 4.837, 11.533], [9.205, 7.3, 9.222], [6.096, 9.633, 15.38], [1.846, 1.055, 11.163], [6.76, 7.94, 10.847], [3.684, 5.668, 10.337], [4.72, 5.918, 12.71], [0.672, 10.992, 17.891], [6.573, 4.87, 8.415], [2.074, 9.091, 7.5], [5.798, 0.948, 10.766], [3.258, 1.03, 10.4], [7.52, 1.077, 12.856], [2.94, 8.486, 13.098], [7.12, 0.347, 11.489], [6.244, 4.941, 6.808], [4.938, 7.596, 6.85], [1.471, 7.997, 8.495], [6.199, 8.6, 7.122], [1.042, 6.544, 5.971], [1.518, 5.007, 5.687], [0.704, 3.779, 6.407], [9.487, 9.554, 20.906], [4.195, 3.073, 21.294], [6.01, 6.994, 23.306], [9.51, 4.471, 23.116], [4.396, 6.992, 19.87], [7.76, 5.878, 23.598], [7.756, 9.758, 25.052], [7.798, 10.888, 21.411], [6.01, 4.469, 23.114], [7.741, 5.503, 21.482], [2.51, 6.993, 23.307], [9.474, 9.282, 16.505], [4.259, 5.879, 23.598], [0.758, 0.631, 23.584], [7.763, 7.319, 25.118], [8.117, 7.317, 17.948], [9.509, 1.75, 23.298], [7.408, 2.215, 17.386], [2.606, 10.785, 19.622], [9.553, 5.677, 19.612], [4.176, 5.623, 21.393], [4.257, 9.758, 25.055], [4.26, 7.318, 25.121], [0.889, 5.638, 21.44], [6.007, 9.722, 23.102], [4.258, 4.505, 25.067], [9.51, 6.996, 23.296], [4.257, 2.063, 25.112], [9.51, 9.725, 23.1], [6.01, 8.468, 24.688], [7.658, 6.704, 19.789], [2.362, 5.494, 19.234], [2.51, 9.719, 23.101], [7.58, 1.676, 19.554], [0.925, 1.63, 19.624], [4.298, 10.873, 21.494], [10.299, 8.611, 19.021], [0.758, 5.879, 23.596], [9.51, 8.466, 24.683], [0.76, 4.505, 25.068], [0.759, 2.062, 25.114], [0.773, 3.112, 21.19], [2.51, 8.468, 24.689], [2.509, 1.746, 23.296], [9.82, 10.208, 13.46], [5.958, 4.166, 21.003], [9.51, 3.212, 24.696], [6.009, 3.211, 24.694], [9.534, 2.512, 19.442], [0.799, 6.927, 19.835], [7.758, 4.504, 25.07], [6.059, 8.096, 19.548], [2.508, 4.469, 23.113], [4.34, 8.397, 21.332], [0.61, 10.906, 21.265], [4.258, 0.63, 23.582], [0.755, 7.318, 25.118], [6.009, 1.746, 23.3], [4.22, 1.605, 19.84], [2.48, 4.215, 20.977], [7.759, 2.063, 25.116], [2.533, 9.425, 21.054], [5.889, 10.875, 19.513], [1.097, 4.942, 16.154], [7.997, 8.252, 21.074], [0.758, 9.757, 25.054], [9.495, 4.116, 20.973], [7.759, 0.632, 23.583], [1.295, 10.049, 11.507], [4.232, 6.872, 17.725], [6.082, 9.538, 20.99], [2.509, 3.212, 24.692], [2.516, 2.834, 19.39], [4.038, 4.217, 16.876], [1.407, 7.378, 17.33], [0.486, 7.216, 13.875], [1.42, 9.531, 15.333], [8.832, 1.56, 15.027], [6.479, 9.398, 16.911], [8.092, 9.062, 17.71], [6.362, 3.261, 15.169], [5.284, 8.395, 14.692], [7.511, 9.681, 14.565], [7.708, 3.059, 21.078], [8.023, 2.909, 15.907], [1.203, 9.404, 13.481], [0.518, 9.309, 17.411], [5.843, 2.859, 19.38], [-0.009, 5.425, 14.55], [1.281, 4.046, 13.586], [9.099, 4.436, 15.592], [5.996, 5.562, 19.544], [3.41, 2.704, 14.617], [3.147, 6.462, 15.036], [3.969, 1.474, 17.531], [2.752, 5.87, 17.093], [2.579, 7.96, 19.658], [8.487, 10.304, 19.077], [4.858, 2.412, 16.221], [4.159, 7.256, 13.865]]}, "run_times": ["melt and quench of 2 cells with the learned potential PET-MAD, 64 runs (172 atoms): 2,239 to 7,518 s each on 4 vCPUs (AMD EPYC, Intel Xeon).", "r²SCAN relaxation, 127 runs (172 atoms): 419 to 7,161 s each on 16 vCPUs (AMD EPYC, Intel Xeon).", "HSE06 single point, 3 runs (172 atoms): 728 to 854 s each on 16 vCPUs (AMD EPYC)."]}